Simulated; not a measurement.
{"formula": "Zr10WSb5", "space_group": "I422", "property": "optical response and colour of a metal", "method": {"name": "r²SCAN", "program": "dft", "known_error": "In our tests on 21 metals, its reflectance near 633 nm missed the measured one by 4 percentage points in the median, but by 19 to 28 in copper, TiN and AuAl₂, and in an earlier test by 38 in VN."}, "notes": ["The spectrum is that of independent particles, without local fields or spin–orbit coupling. The free electrons' damping isn't calculated, but taken as 0.1 eV. The transitions between bands are smeared by 0.1 eV, and their lifetimes, which would smooth peaks and dips, are left out.", "A reflectance is a flat surface's at normal incidence, and the colour is that of its mirror reflection in daylight. They and ε are means over polarisations. The film is free-standing and has that mean ε, and the sunlight is AM1.5G. The sphere is far smaller than the wavelength, and a value for a range is a mean over photon energy.", "The lowest plasmon is taken as the first energy at which ε₁ rises through zero with an ε₂ under 2, or under 5 if that zero is sharp. The strongest peak of energy loss can lie far higher. Over 8 eV ε₁ often grazes zero, so the plasmon can be many eV wide, and another zero could have counted. Its energy hasn't been tested against measurement."], "structure": {"cell": {"a": 11.198, "c": 5.632}, "sites": [["Zr", "4c", 0, 0.5, 0], ["Zr", "16k", 0.0772, 0.215, 0.2418], ["W", "2a", 0, 0, 0], ["Sb", "2b", 0, 0, 0.5], ["Sb", "8j", 0.1624, 0.6624, 0.25]], "relaxed_in": "r²SCAN", "starting_structure": "a calculated one, made by putting other elements into a structure from the Materials Project or the Crystallography Open Database and relaxing it with the learned potential PET-OMat"}, "values": {"unscreened_plasma_energy_of_free_electrons_eV": 2.28, "least_unscreened_plasma_energy_over_polarisations_eV": 1.51, "polarisation_of_plasmon_and_onset": "along c", "lowest_plasmon_eV": 17.57, "interband_onset_eV": null, "reflectance_percent": {"450 nm": 46, "550 nm": 50, "633 nm": 52, "650 nm": 52}, "permittivity_at_633_nm": {"ε1": 1.8, "ε2": 20}, "interband_ε2": {"0.5 eV": 62, "0.75 eV": 52, "1 eV": 39, "1.25 eV": 29, "1.5 eV": 23, "2 eV": 19, "3 eV": 12, "5 eV": 11}, "colour_CIELAB": {"L*": 76, "a*": 1, "b*": 4, "C*": 4}, "sunlight_absorbed_by_an_opaque_piece_percent": 45, "daylight_through_a_10_nm_film_percent": 26, "width_of_hyperbolic_range_eV": 0.0, "absorption_of_a_small_sphere_in_water_um2_per_um3": {"400 to 700 nm": 15, "700 to 1350 nm": 5.4}, "mean_interband_ε2_from_800_to_2500_nm": 40}, "ground_state": {"method": "r²SCAN", "program": "dft", "energy_above_hull_meV_per_atom": 40, "magnetic_order": "none"}, "notes_on_the_results": {"notes": ["The free electrons' plasma energy is 2.28 eV (1.5 across c and 3.3 along c). The plasmon is given for light polarised along c, where the crystal conducts best. That polarisation's ε₁ first rises through zero at 1.83 eV, but with an ε₂ of 18 that is too damped to count as a plasmon. The lowest zero that is sharp, or has little loss, is the plasmon at 17.57 eV.", "For light polarised along c, the ε₂ of the transitions between bands is already over 1 at 0.3 eV, the lowest energy that is looked at, so no onset is given. A clear window, in which it stays under 1 just above the plasmon, is looked for only where the plasmon lies under 5 eV.", "The absorption of a small sphere of it in water has no strong, clear peak between 0.5 and 5 eV, but rises to 44 μm² per μm³ by 5 eV. The sphere's plasmon needs ε₁ near −3.5 and a small ε₂.", "From 0.3 eV, the lowest energy that is looked at, to 1.14 eV, ε₁ is negative for one polarisation and positive for another, and that is the widest of several such stretches. But to count as hyperbolic it has to be larger in size than ε₂ in both, and no such range is 0.05 eV wide. Within that stretch it comes nearest at 0.47 eV, where ε is 26 + 63i across c and −33 + 75i along c."]}, "run_times": {"this_property": ["r²SCAN single point with independent-particle optics (16 atoms, 160 k-points, 80-point k-mesh for the optics, 261 bands, k·p interpolation between the k-points): 2.9 min on 4 vCPUs (AMD EPYC)."]}}